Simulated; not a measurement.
{"formula": "Na2LiTlCl4", "space_group": "Cmcm", "property": "electric field gradients and quadrupole couplings", "method": {"name": "r²SCAN+rVV10", "program": "dft", "known_error": "In our tests on 74 crystals, 83 quadrupole couplings of various elements lay typically 10% from the measured ones, and within 25% four times in five, though small ones can be far off."}, "notes": ["The gradients are for atoms at rest. Vzz is the tensor's principal value of largest size. A coupling is the size of eQVzz/h, for the isotope's tabulated quadrupole moment Q (Stone, IAEA, INDC(NDS)-0833, 2021). A site's number counts its element's sites in the structure's order.", "Spin–orbit coupling is left out, which can move the gradients at and beside Tl. In our tests it moved some heavy elements' by next to nothing, and Bi's in Bi₂Se₃ by over half.", "We haven't compared a gradient at Tl with measurement, so the known error doesn't cover it.", "The remaining notes are on the crystal's structure and ground state.", "Without spin–orbit coupling, the gap in r²SCAN+rVV10 of a halide of Tl or Pb is typically about 10% too narrow.", "With spin–orbit coupling a gap in r²SCAN+rVV10 is usually too narrow, so it needn't be nearer the real one than the gap without."], "caution": "Some of these results are doubtful; see the notes after them.", "values": {"sites": {"Na": {"Vzz_1e21_V_per_m2": 0.26, "asymmetry": 0.05, "isotope": "23Na", "quadrupole_coupling_size_MHz": 0.661, "highest_NQR_line_MHz": 0.33}, "Li": {"Vzz_1e21_V_per_m2": 0.017, "asymmetry": 0.1, "isotope": "7Li", "quadrupole_coupling_size_MHz": 0.017, "highest_NQR_line_MHz": 0.008}, "Tl": {"Vzz_1e21_V_per_m2": 2.26, "asymmetry": 0.16}, "Cl1": {"Vzz_1e21_V_per_m2": 0.68, "asymmetry": 0.97, "Vzz_axis": "along a", "isotope": "35Cl", "quadrupole_coupling_size_MHz": 1.34, "highest_NQR_line_MHz": 0.77}, "Cl2": {"Vzz_1e21_V_per_m2": 1.98, "asymmetry": 0.73, "Vzz_axis": "along a", "isotope": "35Cl", "quadrupole_coupling_size_MHz": 3.91, "highest_NQR_line_MHz": 2.12}, "Cl3": {"Vzz_1e21_V_per_m2": 0.86, "asymmetry": 0.81, "Vzz_axis": "at 46° to its shortest bond (to Li)", "isotope": "35Cl", "quadrupole_coupling_size_MHz": 1.7, "highest_NQR_line_MHz": 0.939}}}, "structure": {"cell": {"a": 4.008, "b": 13.733, "c": 13.674}, "sites": [["Na", "8f", 0, 0.3719, 0.048], ["Li", "4c", 0, 0.8411, 0.25], ["Tl", "4c", 0, 0.1141, 0.25], ["Cl", "4a", 0, 0, 0], ["Cl", "4c", 0, 0.429, 0.25], ["Cl", "8f", 0, 0.2594, 0.616]], "relaxed_in": "r²SCAN+rVV10", "starting_structure": "a calculated one from the Alexandria database"}, "ground_state": {"method": "r²SCAN+rVV10", "program": "dft", "energy_above_hull_meV_per_atom": 27, "magnetic_order": "none"}, "notes_on_the_results": {"notes": ["By Löwdin's projections, Cl1's p orbital along the axis of Vzz holds 1.91 electrons, and the two across it 1.91 each on average; Cl2's p orbital along the axis of Vzz holds 1.88 electrons, and the two across it 1.90 each on average; Cl3's p orbital along the axis of Vzz holds 1.89 electrons, and the two across it 1.89 each on average. These counts move charge from anions to cations, so they compare only between sites with like neighbours, and to about 0.03 electron. In our tests an imbalance of under 0.2 electron followed the gradient poorly.", "Where the asymmetry is near 1, Vzz's sign and axis say little."]}, "run_times": {"this_property": ["r²SCAN+rVV10 single point with electric field gradients (16 atoms, 96 k-points): 37 s on 4 vCPUs (Intel Xeon).", "r²SCAN+rVV10 single point (16 atoms, 96 k-points): 51 s on 4 vCPUs (Intel Xeon).", "Together these used 5.9 vCPU-minutes."]}}